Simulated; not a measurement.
{"formula": "HfIrAl2", "space_group": "Cmcm", "property": "plasma frequency and Fermi velocity", "method": {"name": "r²SCAN", "program": "The DFT code and BoltzTraP2 26.3.1", "known_error": "In our tests on 28 metals, its plasma frequencies missed the measured ones by 13% in the median and were mostly too high, most of all in the magnets Fe and FeSn, at 1.7 and 2.6 times the measured."}, "notes": ["BoltzTraP2 interpolated the bands from 684 irreducible k-points. The sums over the Fermi surface are at 300 K, without spin–orbit coupling. The plasma frequency is Drude's, unscreened. All electrons are taken to have one mean free path λ, which isn't calculated. Correlations that make electrons heavier are left out."], "values": {"plasma_frequency_eV": 4.22, "rms_fermi_velocity_1e5_m_per_s": 5.41, "resistivity_times_mean_free_path_1e-16_ohm_m2": 16.4, "lowest_plasma_frequency_eV": 3.01, "highest_plasma_frequency_eV": 5.38, "resistivity_times_mean_free_path_along_best_axis_1e-16_ohm_m2": 10.6, "resistivity_times_mean_free_path_along_worst_axis_1e-16_ohm_m2": 30.2}, "structure": {"cell": {"a": 4.134, "b": 9.599, "c": 6.759}, "sites": [["Hf", "4c", 0, 0.0743, 0.25], ["Ir", "4c", 0, 0.79, 0.25], ["Al", "8f", 0, 0.3608, 0.0514]], "relaxed_in": "r²SCAN", "starting_structure": "a calculated one from the Alexandria database"}, "ground_state": {"method": "r²SCAN", "program": "dft", "energy_above_hull_meV_per_atom": 73, "magnetic_order": "none"}, "notes_on_the_results": {"notes": ["The plasma frequency is 5.38 eV along a, 3.94 along b and 3.01 along c, with a root mean square of 4.22. On their own k-mesh, these sums have 0.39 states per eV and atom at the Fermi level.", "The resistivity times λ is 10.6 × 10⁻¹⁶ Ω m² along a, 17.8 along b and 30.2 along c, with a harmonic mean of 16.4."]}, "run_times": {"this_property": ["r²SCAN single point with band energies (8 atoms, 320 k-points, bands at 108 k-points): 30 s on 4 vCPUs (Intel Xeon).", "r²SCAN single point with band energies, 4 runs (8 atoms, 320 k-points): from 15 s to 23 s (both of those: bands at 320 k-points) on 16 vCPUs (Intel Xeon), summing to 74 s.", "BoltzTraP2, band interpolation and Boltzmann transport, 3 runs (8 atoms, 5 bands): from 6 s (108 irreducible k-points) to 9 s (684 irreducible k-points) on 4 vCPUs (AMD EPYC), summing to 23 s.", "Together these used 23 vCPU-minutes."]}}